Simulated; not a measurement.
{"formula": "TiCuIn", "space_group": "Cmcm", "property": "altermagnetism and spin splitting", "method": {"name": "r²SCAN", "program": "dft", "known_error": "Its classing of a given order agreed with a second analysis for all 137 antiferromagnets in our tests, so it is as sure as the calculated order and structure."}, "notes": ["In the calculated order, spins are parallel out to 4.25 Å, and opposed in all of the Ti–Ti pairs at 4.27 Å and in half at 4.50 Å. The real crystal's pattern can be another."], "caution": "The crystal's structure or ground state is in some doubt; see the notes after the results.", "structure": {"cell": {"a": 4.271, "b": 10.818, "c": 4.254}, "sites": [["Ti", "4c", 0, 0.0958, 0.25], ["Cu", "4c", 0, 0.7541, 0.25], ["In", "4c", 0, 0.3998, 0.25]], "relaxed_in": "r²SCAN", "starting_structure": "a calculated one from the Open Quantum Materials Database"}, "values": {"is_altermagnet": false, "largest_spin_moment_within_a_sphere_μB": 0.53}, "ground_state": {"method": "r²SCAN", "program": "dft", "energy_above_hull_meV_per_atom": 43, "magnetic_order": "antiferromagnetic", "kind_of_order_is_decided_in_this_method": false}, "notes_on_the_results": {"notes": ["It isn't an altermagnet, since a translation takes one spin's atoms to the other's, which makes the two spins' bands the same at every k-point. None of the orders that were searched is one.", "The remaining notes are on the crystal's structure and ground state.", "The magnetic order is undecided, since the lowest states are too close to rank with confidence. DFT often gives a metal weak moments that the real one lacks, so this one's may not be real."]}}